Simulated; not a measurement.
{"formula": "AcCuCl4", "space_group": "I4_1/a", "property": "band gap", "method": {"name": "HSE06, without phonons or spin–orbit coupling, but for the values that name the coupling", "program": "dft"}, "notes": ["HSE06's band edges were sought on its k-mesh, at points where the ground state's bands lie at or near their edges, and where its own levels pointed to a narrower gap. So a place that symmetry doesn't fix is usually taken from those bands, and is only rough.", "The change that spin–orbit coupling makes to the gap is from HSE06 made self-consistent with it.", "Coordinates of k are in the reciprocal axes of the conventional cell.", "The remaining notes are on the crystal's structure and ground state.", "r²SCAN binds monovalent Cu in halides too weakly against divalent Cu and the metal, by 0.3 to 0.5 eV for each Cu atom in our tests against measurement. So it makes the real CuCl, CuBr and CuI unstable, and halides with less Cu too stable."], "values": {"band_gap_eV": 4.51, "gap_type": "indirect", "valence_top_at": "Γ", "conduction_bottom_at": "near k = (0.57, 0.19, 0)", "least_direct_gap_eV": 4.57, "least_direct_gap_at": "near k = (0.57, 0.19, 0)", "band_gap_with_spin_orbit_eV": 4.5, "least_direct_gap_with_spin_orbit_eV": 4.56}, "structure": {"origin_choice": 2, "cell": {"a": 6.553, "c": 14.098}, "sites": [["Cu", "4a", 0, 0.25, 0.125], ["Ac", "4b", 0, 0.25, 0.625], ["Cl", "16f", 0.1561, 0.0145, 0.7939]], "relaxed_in": "r²SCAN+rVV10", "starting_structure": "a calculated one from the Alexandria database"}, "ground_state": {"method": "r²SCAN+rVV10", "program": "dft", "energy_above_hull_meV_per_atom": 52, "band_gap_eV": 3.05, "band_gap_with_spin_orbit_eV": 3.04, "magnetic_order": "none"}, "notes_on_the_results": {"notes": ["The remaining notes are on the crystal's structure and ground state.", "The crystal's relaxation began in space group C2/c with 12 atoms in the primitive cell, and ended within 0.03 Å of the higher symmetry of space group I4_1/a."], "on_the_method": {"known_error": "In our tests on ten ionic halides to which it gave 4 to 6 eV, HSE06 was 1.1 to 2.6 eV narrower than the measured band gap."}}, "run_times": {"this_property": ["HSE06 single point with band energies, 2 runs (12 atoms, 16 k-points): 19 s (bands at 6 k-points) and 25 s (bands at 1 k-point) on 16 vCPUs (Intel Xeon).", "HSE06+SOC single point with band energies (12 atoms, 16 k-points, bands at 1 k-point): 7.3 min on 32 vCPUs (Intel Xeon).", "Together these used 4.1 vCPU-hours."]}}